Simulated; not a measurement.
{"formula": "C18H14MnN8O4", "space_group": "P-1", "property": "magnetic ordering temperature, exchange couplings and magnons", "method": {"name": "r²SCAN+rVV10 fit to collinear orders' energies, with a classical Monte Carlo", "program": "The DFT code and UppASD 6.0.2", "known_error": "On insulators in our tests, it came within a quarter of the measured ordering temperature for 8 of 17, and was mostly too high."}, "notes": ["These values belong to the calculated collinear order, which may well not be the real one, and another order would have others.", "The couplings are from the energies of collinear orders, with the relaxed crystal held. 14 runs were made, in cells of up to 90 atoms. The k-meshes have 12 points.", "The model leaves out anisotropy, which can hold a collinear order against a small gain.", "The Curie–Weiss temperature is much rougher than an ordering temperature, and can have the wrong sign where couplings compete.", "A coupling's neighbours are the number of such pairs that an atom of its first site has, on average.", "With the same couplings, quantum spins S would have mean-field and Curie–Weiss temperatures (S + 1)/S times as large as these classical ones.", "For Cr, Mn, Fe and Ni, r²SCAN's couplings are about 1.2 to 2.2 times too strong (judging by Alaei et al., arXiv:2504.15764). Classical spins order too low, which partly hides that in the temperature.", "The remaining notes are on the crystal's structure and ground state.", "Without a U, the gap in r²SCAN+rVV10 of a compound with moments on an open d shell can be several times too narrow.", "r²SCAN+rVV10 can choose the wrong magnetic order, or give one to a crystal that really has none."], "caution": "Some of these results are doubtful; see the notes after them.", "structure": {"cell": {"a": 8.066, "b": 8.013, "c": 9.123, "alpha": 85.81, "beta": 70.74, "gamma": 68.36}, "sites": [["Mn", "1a", 0, 0, 0], ["C", "2i", 0.0981, 0.4925, 0.6945], ["C", "2i", 0.1852, 0.5665, 0.0523], ["C", "2i", 0.2358, 0.3187, 0.2315], ["C", "2i", 0.2649, 0.5279, 0.5831], ["C", "2i", 0.2849, 0.3921, 0.0843], ["C", "2i", 0.2858, 0.0853, 0.4144], ["C", "2i", 0.36, 0.1656, 0.2791], ["C", "2i", 0.4433, 0.298, 0.9575], ["C", "2i", 0.4471, 0.9106, 0.8007], ["O", "2i", 0.055, 0.0254, 0.2135], ["O", "2i", 0.0699, 0.3894, 0.3402], ["N", "2i", 0.1076, 0.7086, 0.0169], ["N", "2i", 0.2215, 0.0205, 0.5255], ["N", "2i", 0.2863, 0.9756, 0.8656], ["N", "2i", 0.4297, 0.7717, 0.1521], ["H", "2i", 0.0408, 0.9879, 0.6914], ["H", "2i", 0.0805, 0.5235, 0.8141], ["H", "2i", 0.1091, 0.3542, 0.6809], ["H", "2i", 0.1766, 0.9369, 0.214], ["H", "2i", 0.2552, 0.6646, 0.6015], ["H", "2i", 0.2763, 0.5078, 0.4627], ["H", "2i", 0.3925, 0.4332, 0.6026]], "relaxed_in": "r²SCAN+rVV10", "starting_structure": "a measured one from the Crystallography Open Database"}, "values": {"curie_temperature_K": null, "mean_field_temperature_K": null, "curie_weiss_temperature_K": -1.3, "model_keeps_the_order": false, "magnon_bandwidth_meV": null, "mean_spins_with_what_they_induce_μB": {"Mn": 5.0}, "chief_couplings": [{"pair": "Mn–Mn", "distance_Å": 8.01, "neighbours": 2, "J_meV": -0.01}, {"pair": "Mn–Mn", "distance_Å": 8.07, "neighbours": 2, "J_meV": -0.02}, {"pair": "Mn–Mn", "distance_Å": 9.03, "neighbours": 2, "J_meV": -0.15}, {"pair": "Mn–Mn", "distance_Å": 9.12, "neighbours": 2, "J_meV": 0.0}]}, "ground_state": {"method": "r²SCAN+rVV10", "program": "dft", "energy_above_hull_meV_per_atom": 344, "magnetic_order": "ferromagnetic", "kind_of_order_is_decided_in_this_method": false}, "notes_on_the_results": {"notes": ["They are fitted to E = −Σ J e·e over pairs of unit vectors, so a positive J favours parallel spins. There are 4 couplings, out to 9.1 Å, which take in those of longer bonds. The fit misses the energies by 0.00 meV per spin, where those energies span 0.33 meV per spin. One of the orders lies 0.33 meV per spin below the calculated order.", "All of one atom's couplings add up to: Mn −0.34 meV.", "Cooled in UppASD, the model ends in another collinear order, 0.33 meV per spin below this order. In that state the Mn–Mn pairs at 8.07 Å that are parallel in this order have a mean cosine of −1.00, and the Mn–Mn pairs at 9.03 Å that are parallel in this order have a mean cosine of −1.00.", "In a classical Monte Carlo (UppASD) the cooled state orders at 0.42 K, against 1.2 K in mean field. Since that state isn't the collinear order that was calculated, neither of its temperatures is given as a value. In one direction the order has next to no stiffness, so the Monte Carlo's figure depends much on the shape of the sample that was simulated, and isn't given as a value.", "The remaining notes are on the crystal's structure and ground state.", "Its volume ends 8% smaller than in the measured structure from which it began. The calculation leaves out thermal and zero-point expansion.", "The magnetic order is undecided, since the lowest states are too close to rank with confidence. The spins lie 8.0 Å or more apart and hardly couple, so they would be paramagnetic at all but the lowest temperatures.", "The gap depends on the order: in r²SCAN+rVV10 and on the same k-points, another state, with opposed spins and no net moment, has a gap that is 0.07 eV wider."]}, "run_times": {"this_property": ["r²SCAN+rVV10 single point, 14 runs (90 atoms, 12 k-points, spin-polarised): 17 to 25 s each on 16 vCPUs (AMD EPYC), summing to 4.9 min.", "UppASD, classical Heisenberg Monte Carlo temperature scan with the model's ground state (1 spin and 4 couplings per cell, supercells of some thousands of spins): 29 s on 16 vCPUs (AMD EPYC).", "Together these used 86 vCPU-minutes."]}}